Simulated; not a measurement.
{"what": "the F 1s, Ga 2p and O 1s XPS lines at a defect", "defect": "a vacancy of N", "passivant": "F", "place": "1.3 Å into the GaN from interface 1, the Ga face, (0001), of GaN under SiO₂", "stack": "SiO₂ on the polar faces of GaN", "series": ["XPS lines: the passivants of one N vacancy (at N133, a vacancy of N) in a stack of SiO₂ on the polar faces of GaN, by the passivant"], "model": "The clean cell has 266 atoms and is 11.5 × 11.5 Å in the plane. It repeats 12 Å of GaN and 13 Å of amorphous SiO₂, with no vacuum. In the plane the GaN has r²SCAN's lattice constant (a = 3.184 Å). The film is one small, fully bonded network of about 2.3 g/cm³, which stands in for the glass. Interface 1 has 12 Ga–O bonds to the film. Interface 2 has seven N–Si and four N–Ga bonds to the film, with four Ga atoms in the film beside it. Both faces' bonding was chosen by counting electrons, to fill every bond and to offset the crystal's polarisation. The cell has one threefold Ga atom and three threefold O atoms. The cell is one of 48 networks that were annealed by switching bonds under a model of springs, with six H atoms on chosen sorts of site. The learned potential PET-MAD relaxed the lowest, and r²SCAN chose among eight for a low energy, a clean gap, a small field in the channel and a usual density. The cell was aged until 47 anneals and pushes with PET-MAD proposed nothing that r²SCAN put 0.01 eV lower. r²SCAN then relaxed its atoms and its period. A real interface has many local structures, and this is only one.", "method": "XPS binding energies by ΔSCF in VASP 6.6.1, with plane waves to 420 eV and PAW potentials, in the screened hybrid HSE06, the meta-GGA r²SCAN and the GGA PBEsol, each self-consistent. A binding energy is the total energy with one core electron taken from one atom, less the ground state's, with the atoms held. The valence electrons relax about the hole. The hole is spherical and has no spin, and the other core electrons are frozen, so there are no multiplets, spin–orbit splittings, satellites or widths. The structures were relaxed beforehand in our DFT code's HSE06. The runs have the one k-point (¼, ¼, ¼). The electron leaves the cell, and the hole's periodic images are removed by this study's own solution of Komsa and Pasquarello's model, with the layers' calculated optical permittivities. That leaves a lone hole at its nearest interface, with the thick layer on each side going on for ever, and with any layer of under 8.5 Å between them as it is. No layer has free carriers. The defect has the lowest form that a search found near its site, from starts that were built by rule or proposed by learned potentials. It's named as it was built, and its bonds show what it became. Only a few of the added and near atoms have a hole. Most near ones were picked for a bond to an added atom or for the largest change of their potential in our DFT code, so they aren't typical. Each charge has the spin that a search for lower electronic states found in our DFT code, and keeps it with the hole. Of the charges that stayed at the defect, those given are up to three that HSE06 has lowest as the Fermi level crosses the gap of GaN, with the one at its top, and the neutral one of a bare O vacancy. None under −4 was tried, and those over +4 only for some impurities and added protons. The defect's own images are removed by that model too, with static permittivities, and its cell is lined up with the clean stack at the far atoms. The PAW files are F, Ga_d, H, N, O and Si_GW. VASP's warning from BRMIX comes once, as a charged cell's run starts from neutral atoms' densities, and is harmless there. Where mixing didn't settle, a run went on by direct minimisation, and any error from FEXCP is that first try's.", "known_errors": "Against measurements, this study's HSE06 values (r²SCAN's at metals) were off on average by 0.32 eV (28.4%) in 55 shifts of atoms at interfaces or defects (with the right sign in 50 of the 51 of 0.3 eV or more), 0.33 eV (12.1%) in 16 shifts between layers (with the right sign in 16 of the 16 of 0.3 eV or more) and 0.42 eV (42% of a typical shift of 1 eV) in 38 lines counted from another element's or from a metal's Fermi level. Our marks are 25% with nine right signs in ten for each of the first two groups, and 0.5 eV for the third. By those, the first misses. Without GeO₂'s values, whose miss led us to change Ge's PAW file, the first group was 0.29 eV (26.6%) off, and the first misses. 49 more measured values have no calculated one. A measured peak's assignment to a bonding is itself often inferred, and some were measured on another shell, as Ga's and Ge's 3d. Of the shifts in the first two groups, Ga's 6 were 0.39 eV (55%) off, too small; O's 12 were 0.50 eV (32.1%) off. As a test of the frozen core, HSE06's shifts between gas molecules were set against all-electron ΔSCF in PySCF: F 1s was, on average over 9 shifts, 0.05 eV (3%) off, mostly too large; Ga 2p was, on average over 2 shifts, 0.08 eV (5%) too large; O 1s was, on average over 15 shifts, 0.02 eV (1%) off. In r²SCAN, a cell of twice the area moved six shifts in three clean stacks by up to 0.04 eV (4% of a shift of 1 eV), and a 4 × 4 mesh of k-points by up to 0.01. A shift between two layers includes this model's interface dipole. Its error can only be judged from the band offsets, which have the functional's own error too. In our DFT code's HSE06 its barrier for holes from GaN into amorphous SiO₂, at its (0001) face, is 1.16 eV (53%) under the median of 4 laboratories' measurements, which span 1.4 eV. In our DFT code's HSE06 its barrier for holes from GaN into amorphous SiO₂, at its (000-1) face, is 1.60 eV (60%) under the median of 2 laboratories' measurements, which span 1.1 eV. Over this study's defects the size checks average 0.02, 0.03 and 0.07 eV at charges 0, ±1 and ±2 (about 9, 3 and 6% of the initial-state changes), though far-reaching forms have none. At ±3 and ±4, where few have one, the correction for the defect's images averages 0.4 eV (25%). No higher charge has one, so those are the least sure. ", "notes": ["A hole and its periodic images can pull an empty level under the filled ones, and the lowest state then has electrons in that level, which sudden photoemission need not put there. Where that happened or was likely, or the run didn't settle, the value is instead that of the state which direct minimisation reaches from the ground state's orbitals, with no empty bands, of which VASP warns. That is so in r²SCAN and PBEsol for Ga149 in charge +2."], "conventions": "A shift is positive where the binding energy is higher, and counts from a layer's mean line in the clean stack: Ga 2p from that of the GaN and O 1s from that of the amorphous SiO₂. A mean line is that of the layer's regular inner atoms, with their mean initial state and the mean screening of up to three of them. A shift's initial-state part is that of the core's Kohn–Sham level in the ground state, and its final-state part is the rest, which comes from how the hole is screened. Each binding energy is calculated as a difference from the same line in a gas, and put on an absolute scale by the measured F 1s at 694.23 eV in HF (as given in Huang, J. Chem. Theory Comput., 20, 7990, 2024) and O 1s at 539.9 eV in H₂O (as given in Huang, J. Chem. Theory Comput., 20, 7990, 2024). A shift uses no measured value. The valence edge of GaN is its bulk's, at the layer's middle in the clean stack, in each functional's own bands, and a crystal's includes spin–orbit coupling. Its distance from this cell's last filled level is our DFT code's, with r²SCAN's for PBEsol. A measurement from the Fermi level is higher by that level's height over the edge. An IAO charge is an atom's charge in our DFT code's intrinsic atomic orbitals, in HSE06, without the hole. Atoms keep their numbers in the clean stack. A depth counts from the plane that divides two layers, which an interface's own atoms can lie on either side of. Interface 1 is the Ga face, (0001), of GaN under SiO₂. Interface 2 is the N face, (000-1), of GaN under SiO₂. Added atoms follow the last. A change is an atom's binding energy with the defect, less its own in the clean stack. Places in Å count from the defect's centre, with z across the layers.", "mean_lines_of_the_clean_stack": [{"line": "Ga 2p", "layer": "GaN", "inner_atoms": 45, "of_which_a_hole_counts_in_the_mean": 1, "shift_eV": "the zero", "Ga 2p binding energy from the valence edge of GaN, less that of gaseous GaCl₃ from the vacuum, eV": {"HSE06": -11.11, "r²SCAN": -10.52, "PBEsol": -10.16}, "standard_deviation_of_their_initial_state_shifts_in_PBEsol_eV": 0.11, "slope_of_the_layer's_initial_state_shifts_along_z_in_PBEsol_eV_per_nm": -0.02, "part of the line that is screening by the other layers, in the continuum model, eV": 0.05}, {"line": "O 1s", "layer": "amorphous SiO₂", "inner_atoms": 36, "of_which_a_hole_counts_in_the_mean": 3, "shift_eV": "the zero", "O 1s binding energy from the valence edge of GaN, eV": {"HSE06": 529.62, "r²SCAN": 530.25, "PBEsol": 530.56}, "standard_deviation_of_their_initial_state_shifts_in_PBEsol_eV": 0.16, "slope_of_the_layer's_initial_state_shifts_along_z_in_PBEsol_eV_per_nm": 0.08, "part of the line that is screening by the other layers, in the continuum model, eV": -0.13}], "the_same_atoms_in_the_clean_stack": [{"atom": "Ga149", "place": "0.8 Å into the GaN from interface 1", "bonds_angstrom": {"N123": 1.903, "N133": 1.93, "N135": 1.986, "O152": 2.104}, "iao_charge": 0.98, "Ga 2p shift, eV": {"HSE06": 0.71, "r²SCAN": 0.63, "PBEsol": 0.59}, "parts_of_PBEsol's_shift_eV": {"initial_state": 0.37, "final_state": 0.22}}, {"atom": "O152", "place": "0.6 Å into the amorphous SiO₂ from interface 1", "bonds_angstrom": {"Si201": 1.635, "Ga148": 1.943, "Ga149": 2.104}, "bond_angles_degrees": [90, 121, 127], "iao_charge": -0.81, "O 1s shift, eV": {"HSE06": -0.69, "r²SCAN": -0.75, "PBEsol": -0.71}, "parts_of_PBEsol's_shift_eV": {"initial_state": 0.58, "final_state": -1.29}}], "with_the_defect": [{"net_spin_moment_mu_B": 0, "Fermi levels at which our DFT code's HSE06 has it lowest of the charges that stayed at the defect, in eV over the valence edge of GaN where that layer comes nearest, in a gap of 3.21 eV": [0.0], "place": "1.4 Å into the GaN from interface 1", "new_bonds_angstrom": {"Ga118–F267": 2.13, "Ga147–O261": 2.13, "Ga149–F267": 2.07}, "broken_bonds_angstrom": {"Ga136–O153": 2.91}, "atoms_with_a_hole": [{"atom": "F267", "which": "added", "place": "1.4 Å into the GaN from interface 1", "bonds_angstrom": {"Ga149": 2.075, "Ga118": 2.132}, "bond_angles_degrees": [114], "iao_charge": -0.46, "F 1s binding energy from the valence edge of GaN, eV": {"HSE06": 684.89, "r²SCAN": 685.47, "PBEsol": 685.5}}, {"atom": "Ga149", "which": "bonded to the added F", "place": "0.7 Å into the GaN from interface 1", "bonds_angstrom": {"N123": 1.87, "N135": 1.909, "O152": 1.933, "F267": 2.075}, "iao_charge": 1.09, "Ga 2p shift, eV": {"HSE06": 2.32, "r²SCAN": 2.18, "PBEsol": 2.01}, "parts_of_PBEsol's_shift_eV": {"initial_state": 1.71, "final_state": 0.3}, "change_eV": {"HSE06": 1.62, "r²SCAN": 1.54, "PBEsol": 1.43}, "parts_of_PBEsol's_change_eV": {"initial_state": 1.34, "final_state": 0.09}}, {"atom": "O152", "which": "2.9 Å from the defect's centre", "place": "0.6 Å into the amorphous SiO₂ from interface 1", "bonds_angstrom": {"Si201": 1.655, "Ga149": 1.933, "Ga148": 2.019}, "bond_angles_degrees": [92, 120, 135], "iao_charge": -0.79, "O 1s shift, eV": {"HSE06": 0.74, "r²SCAN": 0.63, "PBEsol": 0.58}, "parts_of_PBEsol's_shift_eV": {"initial_state": 1.94, "final_state": -1.36}, "change_eV": {"HSE06": 1.44, "r²SCAN": 1.38, "PBEsol": 1.3}, "parts_of_PBEsol's_change_eV": {"initial_state": 1.36, "final_state": -0.06}}], "near_atoms_angstrom": {"F267": [0.0, 0.0, 0.0], "Ga149": [1.88, 0.47, 0.73], "Ga118": [-0.15, 0.11, -2.12], "Ga146": [-0.73, -2.0, 0.78], "Ga147": [-1.81, 1.85, 1.14], "O152": [1.88, -1.0, 1.98], "O247": [-0.55, -1.65, 2.5], "N101": [-0.65, -1.68, -2.48], "N130": [0.69, -3.0, 0.05], "N135": [2.08, 2.29, 0.19], "N104": [1.6, 0.64, -2.58], "N123": [3.04, -0.66, -0.2], "N102": [-1.49, 1.39, -2.5], "N128": [-2.49, -2.2, 0.2], "N131": [-3.23, 0.93, 0.23], "N134": [-0.97, 3.23, 0.08], "Ga148": [2.43, -2.3, 0.53]}, "PBEsol's initial-state changes of the near atoms' lines, with no hole, eV": {"Ga149 2p": 1.34, "Ga118 2p": 1.27, "Ga146 2p": 1.58, "Ga147 2p": 1.3, "O152 1s": 1.36, "O247 1s": 1.36, "N101 1s": 0.93, "N130 1s": 1.21, "N135 1s": 0.89, "N104 1s": 0.83, "N123 1s": 0.82, "N102 1s": 0.88, "N128 1s": 1.04, "N131 1s": 0.98, "N134 1s": 0.76, "Ga148 2p": 1.04}}, {"net_spin_moment_mu_B": 0, "place": "0.2 Å into the GaN from interface 1", "new_bonds_angstrom": {"Ga118–Ga149": 2.47, "Ga146–F267": 1.95, "Ga147–F267": 1.93}, "broken_bonds_angstrom": {"Ga136–O153": 2.89, "Ga149–O152": 3.54}, "atoms_with_a_hole": [{"atom": "F267", "which": "added", "place": "0.2 Å into the GaN from interface 1", "bonds_angstrom": {"Ga147": 1.93, "Ga146": 1.949}, "bond_angles_degrees": [145], "iao_charge": -0.45, "F 1s binding energy from the valence edge of GaN, eV": {"HSE06": 683.32, "r²SCAN": 683.95, "PBEsol": 684.11}}, {"atom": "Ga149", "which": "2.5 Å from the defect's centre", "place": "1.4 Å into the GaN from interface 1", "bonds_angstrom": {"N123": 1.91, "N135": 1.935, "Ga118": 2.469}, "bond_angles_degrees": [108, 110, 112], "iao_charge": 0.66, "Ga 2p shift, eV": {"HSE06": 0.25, "r²SCAN": 0.21, "PBEsol": 0.2}, "parts_of_PBEsol's_shift_eV": {"initial_state": 0.47, "final_state": -0.27}, "change_eV": {"HSE06": -0.45, "r²SCAN": -0.42, "PBEsol": -0.39}, "parts_of_PBEsol's_change_eV": {"initial_state": 0.1, "final_state": -0.49}}, {"atom": "O152", "which": "3.7 Å from the defect's centre", "place": "0.9 Å into the amorphous SiO₂ from interface 1", "bonds_angstrom": {"Si201": 1.595, "Ga148": 1.793}, "bond_angles_degrees": [129], "iao_charge": -0.87, "O 1s shift, eV": {"HSE06": -1.48, "r²SCAN": -1.5, "PBEsol": -1.47}, "parts_of_PBEsol's_shift_eV": {"initial_state": -0.56, "final_state": -0.91}, "change_eV": {"HSE06": -0.79, "r²SCAN": -0.76, "PBEsol": -0.76}, "parts_of_PBEsol's_change_eV": {"initial_state": -1.14, "final_state": 0.38}}], "near_atoms_angstrom": {"F267": [0.0, 0.0, 0.0], "Ga147": [-0.99, 1.65, -0.13], "Ga146": [-0.07, -1.93, -0.25], "Ga149": [2.12, 0.65, -1.16], "O241": [-0.78, 1.92, 1.62], "O247": [0.37, -2.26, 1.43], "N131": [-2.59, 0.95, -0.97], "N128": [-1.83, -2.17, -0.93], "Ga118": [0.6, 0.22, -3.06], "Ga143": [-3.16, -0.84, -0.24], "Si201": [1.77, -1.91, 2.15], "N130": [1.32, -2.91, -1.17], "O260": [1.63, -0.48, 2.95], "N134": [-0.32, 3.23, -1.07], "O152": [3.01, -1.88, 1.15], "O229": [-3.29, -0.8, 1.59], "N123": [3.58, -0.57, -1.3]}, "PBEsol's initial-state changes of the near atoms' lines, with no hole, eV": {"Ga147 2p": 0.41, "Ga146 2p": 0.44, "Ga149 2p": 0.1, "O241 1s": -0.01, "O247 1s": -0.03, "N131 1s": 0.24, "N128 1s": 0.27, "Ga118 2p": 0.15, "Ga143 2p": 0.15, "Si201 2p": -0.49, "N130 1s": 0.15, "O260 1s": -0.3, "N134 1s": 0.31, "O152 1s": -1.14, "O229 1s": 0.08, "N123 1s": 0.29}}], "agreement_of_the_functionals_on_the_changes": {"margin": 0.1, "all methods": {"on_each_atom's_sign": {"agree": 4, "disagree": 0}, "on_each_pair's_order": {"agree": 6, "disagree": 0}}, "r²SCAN against HSE06": {"on_each_atom's_sign": {"agree": 4, "disagree": 0}, "on_each_pair's_order": {"agree": 6, "disagree": 0}, "mean_difference": -0.02, "mean_absolute_difference_as_percent_of_the_mean_size": 4.7, "mean_absolute_difference_in_changes_between_atoms_as_percent_of_their_mean_size": 4.6}, "PBEsol against HSE06": {"on_each_atom's_sign": {"agree": 4, "disagree": 0}, "on_each_pair's_order": {"agree": 6, "disagree": 0}, "mean_difference": -0.06, "mean_absolute_difference_as_percent_of_the_mean_size": 9.8, "mean_absolute_difference_in_changes_between_atoms_as_percent_of_their_mean_size": 10.1}}, "median minutes for one hole on 32 CPUs, with each functional starting from the last one's orbitals": {"PBEsol": 7.0, "r²SCAN": 6.0, "HSE06": 52.9}, "run_times": ["single points of the ground state in VASP, in PBEsol, then r²SCAN, then HSE06, 3 runs (266 atoms): 4,218 to 11,852 s each on 32 vCPUs (AMD EPYC, Intel Xeon).", "single points with a core hole in VASP, in PBEsol, then r²SCAN, then HSE06, 12 runs (266 atoms): 2,601 to 5,770 s each on 32 vCPUs (AMD EPYC, Intel Xeon).", "single points with a core hole and no empty bands in VASP, from PBEsol's ground state, in PBEsol, then r²SCAN (266 atoms): 2,486 s on 32 vCPUs (AMD EPYC)."]}